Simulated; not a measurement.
{"material": "amorphous Al₈₅Hf₁₅ oxide", "nominal_atomic_percent": {"Al": 33.01, "Hf": 5.83, "O": 61.17}, "how_its_cells_were_made": "The learned potential PET-MAD-S 1.6 cooled 6 melts of about 103 atoms (starting temperature 3100 to 3700 K) at 69 to 81 K/ps, with its pressure corrected to DFT's, to 45% of their starting temperature, and then to 300 K in a few ps. VASP, in r²SCAN+rVV10 without spin, then relaxed each glass's atoms and volume at 0 K. Springs kept the hot anions from pairing. So fast a quench leaves more disorder than a real glass has, and the composition may really crystallise or unmix.", "cell": "Number 4 of 6. One cell's values scatter about the glass's.", "atoms_in_the_cell": {"Al": 34, "Hf": 6, "O": 63}, "structure": {"method": "A learned potential's quench, last relaxed in r²SCAN+rVV10 by our DFT code.", "cubic_cell_side_angstrom": 10.337, "positions_angstrom": {"Al": [[1.34, 6.65, 8.17], [0.61, 8.13, 1.93], [1.68, 3.96, 8.8], [5.98, 3.29, 2.1], [7.99, 10.16, 5.89], [5.05, 0.25, 5.73], [0.2, 5.82, 0.62], [3.03, 6.71, 1.96], [9.76, 2.23, 9.66], [2.02, 0.47, 4.75], [4.9, 3.78, 8.19], [0.08, 5.2, 5.89], [4.12, 8.42, 7.49], [10.16, 8.63, 4.9], [0.91, 4.97, 3.4], [2.2, 3.34, 1.24], [3.75, 2.03, 3.58], [7.87, 5.33, 3.72], [2.51, 3.67, 6.02], [6.43, 6.6, 8.94], [7.01, 9.16, 8.78], [10.28, 9.02, 9.66], [4.91, 1.08, 10.22], [7.57, 5.14, 0.87], [8.94, 7.32, 7.23], [6.89, 1.78, 7.77], [5.82, 3.41, 5.5], [8.79, 2.83, 5.08], [0.05, 2.01, 7.04], [4.28, 5.22, 0.08], [8.29, 4.39, 8.07], [9.38, 3.29, 2.06], [7.55, 0.93, 0.47], [5.17, 8.44, 0.52]], "Hf": [[2.19, 0.57, 8.15], [9.7, 0.44, 2.76], [5.62, 7.91, 4.12], [2.54, 7.21, 5.28], [7.99, 8.26, 1.44], [2.35, 0.03, 1.09]], "O": [[0.45, 6.99, 5.61], [7.38, 7.61, 7.9], [6.06, 1.86, 1.13], [5.19, 8.27, 8.83], [4.29, 3.96, 6.43], [7.71, 5.36, 9.42], [3.42, 4.0, 9.35], [6.78, 3.66, 7.43], [1.74, 9.39, 9.43], [1.67, 8.95, 4.8], [4.23, 9.88, 0.93], [9.78, 3.44, 8.33], [6.8, 6.49, 4.49], [2.3, 8.39, 1.81], [5.16, 3.11, 3.69], [6.26, 10.19, 10.04], [5.87, 1.74, 6.04], [10.29, 7.72, 8.32], [9.18, 2.26, 3.5], [9.25, 1.84, 1.03], [2.63, 7.51, 7.41], [2.52, 2.41, 4.76], [9.35, 10.31, 4.64], [7.64, 3.93, 2.36], [6.41, 9.62, 5.01], [3.14, 1.18, 9.79], [7.97, 1.87, 9.29], [6.03, 8.38, 2.23], [1.31, 5.66, 9.64], [1.14, 0.67, 6.29], [0.28, 9.78, 1.05], [5.77, 4.65, 0.96], [8.58, 1.64, 6.42], [3.72, 6.97, 3.59], [3.09, 4.87, 1.48], [8.86, 8.6, 6.1], [3.21, 2.03, 1.89], [9.71, 8.42, 3.12], [1.46, 5.1, 7.23], [0.16, 0.97, 8.6], [8.54, 9.36, 9.8], [4.14, 6.95, 0.6], [9.63, 5.14, 4.1], [5.33, 2.09, 8.74], [7.02, 10.3, 7.45], [7.93, 10.22, 1.93], [7.98, 6.35, 2.15], [5.14, 5.48, 8.78], [10.33, 3.38, 5.79], [3.88, 0.39, 4.37], [6.74, 7.5, 0.09], [8.99, 5.58, 6.93], [1.09, 6.29, 2.21], [1.97, 5.09, 4.81], [9.95, 7.48, 0.56], [1.41, 0.53, 3.03], [3.88, 10.15, 7.11], [9.37, 4.58, 0.8], [1.11, 2.97, 10.22], [7.42, 3.94, 4.91], [1.94, 2.68, 7.52], [4.44, 7.91, 5.83], [0.84, 3.58, 2.4]]}}, "density": {"method": "The volume that VASP's r²SCAN+rVV10 gave after the learned potential's quench.", "known_error": "It was 4% from the measured density (root mean square) in 45 oxide glasses and dense films.", "g_per_cm3": 4.5}, "thermal_conductivity": {"method": "Calculated by the harmonic theory of Allen and Feldman, in r²SCAN+rVV10 without spin, by our plane-wave PAW DFT code. That relaxed the cell's atoms again at its volume, to 0.003 eV/Å, and found its force constants by perturbation theory, at 500 eV and Γ. They were interpolated to 4×4×4 wavevectors, with the long-ranged forces of the Born charges. A mode's diffusivity sums its couplings to the others by the heat flux, and we gave that sum's delta function a Gaussian's standard deviation of 1.4 meV, which is four spacings of the lower half of the modes. The modes have Bose–Einstein statistics, and the structure is frozen at every temperature. Anharmonicity, the long free paths of sound waves, any electrons' heat and a film's interfaces are left out.", "known_error": "It usually reads low, and it failed its check on films. For about 55 bulk oxide glasses at room temperature, it gave a median 0.8 of the measured value, and 0.65 to 1.1 for eight in ten. About a quarter of those were measured as diffusivities, which we multiplied by our own heat capacities. For 19 oxide and nitride films the median was 0.8 too, but that range was 0.5 to 1.6, and it predicted the changes between one laboratory's films no better than assuming none. In–Zn and In–Ga–Zn oxides read 0.45 to 0.75, and no oxide of Hf or Zr could be checked. Other temperatures are nearly unchecked, and the cold values can be much lower still, as Si₃N₄'s was at 100 K.", "at_300_k_w_per_m_k": 1.27, "along_x_y_and_z_at_300_k_w_per_m_k": [1.27, 1.26, 1.28], "by_temperature_w_per_m_k": {"100 K": 0.444, "150 K": 0.727, "200 K": 0.96, "250 K": 1.14, "300 K": 1.27, "400 K": 1.44, "500 K": 1.53, "600 K": 1.59}}, "dielectric_response": {"method": "Perturbation theory in r²SCAN+rVV10 by our DFT code, on a shifted 2×2×2 mesh, with the ions' part from the harmonic modes at Γ. One soft mode can dominate that part in a cell.", "known_error": "These weren't themselves checked against measurements. In 356 oxide cells both constants were a median 2% above those of a method in VASP, whose static constant erred by about 25% against measured oxides. That one was 1.6 to 1.8 times too high for five of nine films with much La or Zr, and only 0.4 to 0.6 of the four highest measured constants, those of Nb₂O₅, SrTa₂O₆, LaLuO₃ and a bismuth borate.", "electronic_dielectric_constant": 3.12, "static_dielectric_constant": 10.1, "mean_born_charges_e": {"Al": 2.87, "Hf": 4.42, "O": -1.97}}, "run_times": ["r²SCAN+rVV10 relaxation, perturbation theory with a field and Allen–Feldman sums in our DFT code (103 atoms): 499 s on 16 vCPUs (AMD EPYC)."]}